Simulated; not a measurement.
{"formula": "Ba2Nb2O7", "space_group": "C2/m", "property": "Bader charges", "method": {"name": "r²SCAN, with Bader's analysis of the density", "program": "our DFT code", "known_error": "In our tests on over 100 crystals, our DFT code's and VASP's mean charges of an element differed by 0.01 e in the median, and by about 0.3 e at most, in perchlorates, where our DFT code's match a calculation with all the electrons."}, "notes": ["A Bader charge is not an oxidation state: in a salt it's usually smaller, and in an alloy it also counts how the atoms share the space.", "Our own script averages the atoms' charges, and gives any maximum of the density on a bond between two like atoms of a non-metal or metalloid to those atoms.", "The remaining notes are on the crystal's structure and ground state.", "In a wide-gap oxide of Ti, V, Nb, Ta, Mo or W, the gap in r²SCAN is typically 0 to 15% below the measured edge of absorption, by our tests."], "caution": "The crystal's structure or ground state is in some doubt; see the notes after the results.", "structure": {"cell": {"a": 8, "b": 10.5, "c": 5.454, "beta": 101.44}, "sites": [["Ba", "4g", 0, 0.3024, 0], ["Nb", "4i", 0.2239, 0, 0.4161], ["O", "2c", 0, 0, 0.5], ["O", "4i", 0.3845, 0, 0.7057], ["O", "8j", 0.2411, 0.1432, 0.2315]], "relaxed_in": "r²SCAN", "starting_structure": "a calculated one from the Alexandria database"}, "values": {"mean_charges_e": {"Ba": 1.66, "Nb": 2.69, "O": -1.24}, "mean_basin_volumes_Å3": {"Ba": 26.7, "Nb": 12.1, "O": 20.6}}, "ground_state": {"method": "r²SCAN", "program": "our DFT code", "energy_above_hull_meV_per_atom": 105, "magnetic_order": "none"}, "notes_on_the_results": {"notes": ["The remaining notes are on the crystal's structure and ground state.", "Another structure of this formula, one built by analogy with a form of Sr₂Nb₂O₇, in space group Cmc2_1, lies 95 meV per atom below the crystal."]}, "run_times": {"this_property": ["Our DFT code, r²SCAN single point with Bader charges (11 atoms, 200 k-points): 17 s on 4 vCPUs (AMD EPYC)."]}}